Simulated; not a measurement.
{"formula": "Mg2AgBi", "space_group": "P4/mmm", "property": "plasma frequency and Fermi velocity", "method": {"name": "r²SCAN", "program": "The DFT code and BoltzTraP2 26.3.1", "known_error": "In our tests on 28 metals, its plasma frequencies missed the measured ones by 13% in the median and were mostly too high, most of all in the magnets Fe and FeSn, at 1.7 and 2.6 times the measured."}, "notes": ["BoltzTraP2 interpolated the bands from 528 irreducible k-points. The sums over the Fermi surface are at 300 K, without spin–orbit coupling. The plasma frequency is Drude's, unscreened. All electrons are taken to have one mean free path λ, which isn't calculated. Correlations that make electrons heavier are left out."], "structure": {"cell": {"a": 4.599, "c": 4.174}, "sites": [["Mg", "2e", 0, 0.5, 0.5], ["Ag", "1a", 0, 0, 0], ["Bi", "1c", 0.5, 0.5, 0]], "relaxed_in": "r²SCAN", "starting_structure": "a calculated one from the Alexandria database"}, "values": {"plasma_frequency_eV": 6.34, "rms_fermi_velocity_1e5_m_per_s": 11.4, "resistivity_times_mean_free_path_1e-16_ohm_m2": 14.7, "lowest_plasma_frequency_eV": 5.61, "highest_plasma_frequency_eV": 6.67, "resistivity_times_mean_free_path_along_best_axis_1e-16_ohm_m2": 13.8, "resistivity_times_mean_free_path_along_worst_axis_1e-16_ohm_m2": 17.0}, "ground_state": {"method": "r²SCAN", "program": "dft", "energy_above_hull_meV_per_atom": 150, "magnetic_order": "none"}, "notes_on_the_results": {"notes": ["The plasma frequency is 6.67 eV in the ab plane and 5.61 along c, with a root mean square of 6.34. On their own k-mesh, these sums have 0.26 states per eV and atom at the Fermi level.", "The resistivity times λ is 13.8 × 10⁻¹⁶ Ω m² in the ab plane and 17.0 along c, with a harmonic mean of 14.7."]}, "run_times": {"this_property": ["r²SCAN single point with band energies, 5 runs (4 atoms, 490 k-points): from 14 s (bands at 90 k-points) to 37 s (bands at 528 k-points) on 4 vCPUs (Intel Xeon), summing to 1.7 min.", "BoltzTraP2, band interpolation and Boltzmann transport, 3 runs (4 atoms, 4 bands): from 7 s (90 irreducible k-points) to 8 s (528 irreducible k-points) on 4 vCPUs (AMD EPYC), summing to 22 s.", "Together these used 8.3 vCPU-minutes."]}}